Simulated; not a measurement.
{"formula": "PbTiO3", "space_group": "P2_1/m", "property": "surface energy and band edges", "of": {"face": "(0 1 1)", "termination": "Pb, with O at 0.32 Å beneath it as cut"}, "method": {"name": "r²SCAN on a slab, with HSE06 for the band edges that are marked so", "program": "dft", "known_error": "In our tests on ten faces, ionisation energies were on average 0.4 eV off in HSE06 and 0.8 in r²SCAN, and up to 1.1 and 1.7 too low (MgO), and seven faces' affinities 0.3 and 0.4 eV off on average, and up to 0.9 and 1.2; the surface energy is untested."}, "notes": ["The cut breaks 8.6 Pb–O (2.45 to 2.60 Å) and 4.3 Ti–O (1.98 Å) bonds per nm², for the two new faces together.", "The slab is bare and stoichiometric. A learned potential (PET-OMat) chose its cut and starting positions, from which r²SCAN relaxed it, with its middle held. A reconstruction may have been missed.", "The remaining notes are on the crystal's structure and ground state.", "In a wide-gap oxide of Ti, V, Nb, Ta, Mo or W, the gap in r²SCAN is typically 0 to 15% below the measured edge of absorption, by our tests.", "With spin–orbit coupling a gap in r²SCAN is usually too narrow, so it needn't be nearer the real one than the gap without."], "caution": "The crystal's structure or ground state is in some doubt; see the notes after the results.", "values": {"surface_energy_J_per_m2": 0.55, "ionisation_energy_eV": 5.79, "electron_affinity_eV": 2.4, "ionisation_energy_hse06_eV": 6.19, "electron_affinity_hse06_eV": 2.12, "gap_at_face_eV": 3.39, "tensile_surface_stress_averaged_over_directions_N_per_m": 0.3, "outer_atoms_move_out_from_slab_middle_A": {"Pb": -0.06}}, "measured": ["Measured on PbTiO3 (P4mm): ionisation energy 6.9 eV (valence band maximum relative to vacuum)."], "structure": {"cell": {"a": 6.2, "b": 3.839, "c": 6.677, "beta": 106.03}, "sites": [["Pb", "2e", 0.0757, 0.25, 0.2832], ["Ti", "2e", 0.4552, 0.25, 0.8094], ["O", "2e", 0.1678, 0.25, 0.6315], ["O", "2e", 0.5461, 0.25, 0.1196], ["O", "2e", 0.6721, 0.25, 0.687]], "relaxed_in": "r²SCAN", "starting_structure": "a calculated one from the Alexandria database", "slab": {"atoms": 60, "thickness_A": 19.8, "surface_cell": {"a": 6.2, "b": 7.7, "gamma": 103.9}}}, "ground_state": {"method": "r²SCAN", "program": "dft", "energy_above_hull_meV_per_atom": 19, "magnetic_order": "none"}, "notes_on_the_results": {"notes": ["The values leave out spin–orbit coupling, which takes the crystal's gap from 3.39 to 3.19 eV, and can move both band edges.", "The remaining notes are on the crystal's structure and ground state.", "The crystal lies 19 meV per atom above another structure of this formula, a measured one (COD 2107521) in space group P4mm."]}, "run_times": {"this_property": ["The learned potential PET-OMat, first guess at the structure, which DFT may not use (10 atoms): 8 s on 4 vCPUs (Intel Xeon).", "The learned potential PET-OMat, screening and relaxations of candidate slabs, 3 runs (at most 128 atoms): from 57 s (1 face) to 5.8 min (14 faces) on 16 vCPUs (AMD EPYC), summing to 8.5 min.", "r²SCAN relaxation in a fixed cell, 6 runs (cell with vacuum): from 7 s (20 atoms, 15 k-points, 8 steps) to 33 s (60 atoms, 9 k-points, 8 steps) on 16 vCPUs (AMD EPYC), summing to 91 s.", "r²SCAN single point, 8 runs: from 9 s (10 atoms, 90 k-points) to 48 s (30 atoms, 18 k-points, cell with vacuum) on 4 vCPUs (Intel Xeon), summing to 3.3 min.", "r²SCAN single point, 4 runs (cell with vacuum): from 9 s (40 atoms, 12 k-points) to 38 s (60 atoms, 12 k-points) on 16 vCPUs, summing to 80 s.", "r²SCAN single point with band energies, 3 runs (cell with vacuum): from 11 s (30 atoms, 24 k-points, bands at 26 k-points) to 46 s (60 atoms, 12 k-points, bands at 20 k-points) on 16 vCPUs, summing to 72 s.", "r²SCAN single point with band energies, 2 runs (10 atoms, bands at 1 k-point): 6 s (45 k-points) and 7 s (50 k-points) on 4 vCPUs (Intel Xeon).", "HSE06 single point with band energies (10 atoms, 45 k-points, bands at 6 k-points): 9 s on 16 vCPUs (AMD EPYC).", "HSE06 single point, 3 runs (cell with vacuum): from 20 s (30 atoms, 8 k-points) to 46 s (40 atoms, 4 k-points) on 16 vCPUs, summing to 99 s.", "Together these used 4.1 vCPU-hours.", "These runs were for 3 cuts of its faces together."]}}